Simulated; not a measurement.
{"formula": "CePuO4", "space_group": "R-3m", "property": "effective masses", "method": {"name": "r²SCAN without spin–orbit coupling or phonons, as the bare bands' conductivity masses, averaged over each edge's carriers at 300 K", "program": "The DFT code and BoltzTraP2 26.3.1"}, "notes": ["A carrier's mass is the harmonic mean over directions.", "The distance to the next band is the least at one k-point, among the states within 0.1 eV of the edge.", "A density-of-states mass is that of one band with both spins which would hold as many carriers.", "The moments are held in their order, which a real crystal may have lost at 300 K. Another order, even of nearly the same energy, can halve or double a heavy mass.", "In reality an actinide's 5f bands are much changed by spin–orbit coupling and by correlation, which are left out, so the figures for any edge that is made of them are only a rough guide.", "Coordinates of k are in the reciprocal axes of the conventional cell.", "The remaining notes are on the crystal's structure and ground state.", "A partly filled 5f shell has several states in r²SCAN, and a calculation can end in one that is up to 0.1 eV per atom above the lowest, with another gap and another ranking of the magnetic orders.", "r²SCAN puts the filled 5f levels of plutonium too high and the empty ones too low, so the real gap may be much wider than r²SCAN's, as it was by 1.5 to 2 eV in our tests of three dioxides.", "With spin–orbit coupling a gap in r²SCAN is usually too narrow, so it needn't be nearer the real one than the gap without.", "r²SCAN can choose the wrong magnetic order, or give one to a crystal that really has none."], "caution": "Some of these results are doubtful; see the notes after them.", "structure": {"cell": {"a": 3.823, "c": 18.845}, "sites": [["Ce", "3a", 0, 0, 0], ["Pu", "3b", 0, 0, 0.5], ["O", "6c", 0, 0, 0.1268], ["O", "6c", 0, 0, 0.3755]], "relaxed_in": "r²SCAN", "starting_structure": "a calculated one from the Alexandria database"}, "values": {"electron_mass_mₑ": 4.8, "electron_masses_by_direction_mₑ": {"in the ab plane": 4.0, "along c": 8.1}, "electron_density_of_states_mass_mₑ": 7.7, "effective_density_of_conduction_states_at_300_K_per_cm3": 5.4e+20, "conduction_bottom_at": "zone-boundary point k = (0, 0.5, 1)", "distance_to_the_next_conduction_band_of_its_spin_eV": 0.0, "distance_to_the_conduction_bottom_of_the_other_spin_eV": 0.16, "hole_mass_mₑ": 3.5, "hole_masses_by_direction_mₑ": {"in the ab plane": 9.1, "along c": 1.6}, "hole_density_of_states_mass_mₑ": 3.7, "effective_density_of_valence_states_at_300_K_per_cm3": 1.8e+20, "valence_top_at": "zone-boundary point k = (0, 0, 1.5)", "distance_to_the_next_valence_band_of_its_spin_eV": 0.28, "distance_to_the_valence_top_of_the_other_spin_eV": 1.45}, "ground_state": {"method": "r²SCAN", "program": "dft", "energy_above_hull_meV_per_atom": 0, "magnetic_order": "ferromagnetic", "kind_of_order_is_decided_in_this_method": false}, "notes_on_the_results": {"notes": ["Spin–orbit coupling, which is left out, takes much of r²SCAN's gap, so the real masses may be far from these, and even several times lighter.", "HSE06 puts the valence top near k = (0.05, 0.07, 1.45), so the holes' masses may differ from these.", "The gap of these bands, 0.83 eV, is well under HSE06's, 2.52, so their edges may be other states than the real ones, or have other shapes.", "The conduction band may be cerium's 4f, which r²SCAN misplaces.", "The remaining notes are on the crystal's structure and ground state.", "The ground state's moments on plutonium are the spins alone, without the orbital moments that spin–orbit coupling brings. The real moments on plutonium, and their order, may be quite different, or they may vanish.", "The magnetic order is undecided, since the states that were compared may fill their orbitals differently."], "on_the_method": {"known_error": "We have no test on magnets or on bands as narrow as its electrons' and holes', whose masses depend strongly on the functional, and whose real carriers often hop as small polarons."}}, "run_times": {"this_property": ["r²SCAN single point with band energies, 2 runs (6 atoms, 500 k-points, spin-polarised): 21 s (bands at 106 k-points) and 29 s (bands at 98 k-points) on 4 vCPUs.", "r²SCAN single point with band energies, 3 runs (6 atoms, 500 k-points, spin-polarised): from 22 s (bands at 300 k-points) to 25 s (bands at 320 k-points) on 16 vCPUs (Intel Xeon), summing to 70 s.", "BoltzTraP2, band interpolation and Boltzmann transport (6 atoms, 13 bands, 464 irreducible k-points): 20 s on 4 vCPUs (AMD EPYC).", "Together these used 23 vCPU-minutes."]}}